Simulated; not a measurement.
{"formula": "Cr2Ni6Ru", "space_group": "C2/m", "property": "altermagnetism and spin splitting", "method": {"name": "r²SCAN", "program": "dft", "known_error": "Its classing of a given order agreed with a second analysis for all 137 antiferromagnets in our tests, so it is as sure as the calculated order and structure."}, "notes": ["The remaining notes are on the crystal's structure and ground state.", "r²SCAN puts the magnetic metals Cr, Fe and Co too low in energy beside many of their compounds, so one that has been made can seem unstable, most of all where that element is among its competing phases.", "r²SCAN can give a metal moments that are too large, or that the real one lacks, and can choose the wrong order."], "caution": "The crystal's structure or ground state is in some doubt; see the notes after the results.", "values": {"is_altermagnet": false, "largest_spin_moment_within_a_sphere_μB": 2.52}, "structure": {"cell": {"a": 10.78, "b": 3.553, "c": 5.639, "beta": 108.65}, "sites": [["Cr", "4i", 0.4436, 0, 0.6699], ["Ni", "4i", 0.1146, 0, 0.6682], ["Ni", "4i", 0.2252, 0, 0.3334], ["Ni", "4i", 0.3286, 0, 0.9989], ["Ru", "2a", 0, 0, 0]], "relaxed_in": "r²SCAN", "starting_structure": "a calculated one from the Alexandria database"}, "ground_state": {"method": "r²SCAN", "program": "dft", "energy_above_hull_meV_per_atom": 53, "magnetic_order": "antiferromagnetic"}, "notes_on_the_results": {"notes": ["In the calculated order, spins are parallel out to 2.46 Å, and opposed in all of the Cr–Ni3 pairs at 2.54 Å and in all at 2.57 Å. That leaves out the Ni atoms with smaller moments. An element's sites are numbered as they come in the structure. The real crystal's pattern can be another.", "It isn't an altermagnet, since a translation takes one spin's atoms to the other's, which makes the two spins' bands the same at every k-point. None of the orders that were searched is one.", "The remaining notes are on the crystal's structure and ground state.", "The ground state leaves out spin–orbit coupling, which is strong on Ru, and can change or remove the moments, and with them the order and any gap."]}}